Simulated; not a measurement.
{"formula": "KNaPrNbO5", "space_group": "P4/nmm", "property": "electric field gradients and quadrupole couplings", "method": {"name": "r²SCAN", "program": "our DFT code", "known_error": "In our tests on 74 crystals, 83 quadrupole couplings of various elements lay typically 10% from the measured ones, and within 25% four times in five, though small ones can be far off."}, "notes": ["The gradients are for atoms at rest. Vzz is the tensor's principal value of largest size. A coupling is the size of eQVzz/h, for the isotope's tabulated quadrupole moment Q (Stone, IAEA, INDC(NDS)-0833, 2021). A site's number counts its element's sites in the structure's order.", "Any hyperfine field from the 4f moments of Pr is left out.", "The remaining notes are on the crystal's structure and ground state.", "Pr is calculated as trivalent, with its 4f electrons held in the core, so their moment and levels are left out. Its PAW file is pslibrary's, regenerated with an added f projector that was set by agreement with VASP.", "Pr's filled 4f level can really lie above the anions' bands, and narrow the gap greatly.", "The gap in r²SCAN is usually too narrow, unless a real 4f level lies inside it."], "structure": {"origin_choice": 2, "cell": {"a": 5.766, "c": 8.26}, "sites": [["K", "2a", 0.75, 0.25, 0], ["Na", "2c", 0.25, 0.25, 0.2411], ["Pr", "2b", 0.75, 0.25, 0.5], ["Nb", "2c", 0.25, 0.25, 0.7454], ["O", "2c", 0.25, 0.25, 0.9675], ["O", "8j", 0.0207, 0.0207, 0.6745]], "relaxed_in": "r²SCAN", "starting_structure": "a calculated one from the Materials Project"}, "values": {"sites": {"K": {"Vzz_1e21_V_per_m2": 1.73, "asymmetry": 0.0, "isotope": "39K", "quadrupole_coupling_size_MHz": 2.52, "highest_NQR_line_MHz": 1.26}, "Na": {"Vzz_1e21_V_per_m2": 0.68, "asymmetry": 0.0, "Vzz_axis": "along c (towards a neighbouring O)", "isotope": "23Na", "quadrupole_coupling_size_MHz": 1.71, "highest_NQR_line_MHz": 0.855}, "Pr": {"Vzz_1e21_V_per_m2": null}, "Nb": {"Vzz_1e21_V_per_m2": 9.65, "asymmetry": 0.0, "isotope": "93Nb", "quadrupole_coupling_size_MHz": 74.7, "highest_NQR_line_MHz": 12.4}, "O1": {"Vzz_1e21_V_per_m2": 0.069, "asymmetry": 0.0, "isotope": "17O", "quadrupole_coupling_size_MHz": 0.042, "highest_NQR_line_MHz": 0.013}, "O2": {"Vzz_1e21_V_per_m2": 2.14, "asymmetry": 0.58, "isotope": "17O", "quadrupole_coupling_size_MHz": 1.32, "highest_NQR_line_MHz": 0.375}}}, "ground_state": {"method": "r²SCAN", "program": "our DFT code", "energy_above_hull_meV_per_atom": 0, "magnetic_order_without_4f_moments": "none"}, "notes_on_the_results": {"notes": ["In 10²¹ V/m², Vzz comes out as +1.4 (asymmetry 0.00) at Pr. That isn't given as a value, since the 4f electrons are frozen as a round shell, which leaves out their own gradient."]}, "run_times": {"this_property": ["Our DFT code, r²SCAN single point with electric field gradients (18 atoms, 150 k-points): 15 s on 4 vCPUs (AMD EPYC)."]}}